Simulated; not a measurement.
{"material": "amorphous SiO₂/largely crystalline HfO₂ with an oxide layer of 75% Ra and 25% Ta", "family": "dipole layers between amorphous silica and largely crystalline hafnia", "design": {"dopant": "Ra", "codopant": "Ta", "share": 25}, "added_cations_1e14_per_cm2": {"Ra": 5.44, "Ta": 1.81}, "method": "Learned potentials made this structure. NEP89 quenched the two films, and PET-MAD relaxed them, and then, with every mass set to 25 u, melted the middle of the stack at 5000 K, held it at 3200 K for 4.5 ps, cooled it to 1400 K in 9 ps and then to 100 K, and relaxed it. r²SCAN at 500 eV (PAW, Γ point, dipole correction) then relaxed it for up to 12 steps, towards 0.12 eV/Å. Atoms tagged 0 stayed where the potentials put them, and those tagged 2 moved as one body. The undoped stacks' and crystalline oxides' values were calculated beforehand in the DFT code, with the same PAW files. A threshold shift is the vacuum step of a blank, which is the same stack with a layer of HfO₂, less this stack's.", "check_against_measurements": "This method missed its check: for six elements, differences between mean shifts were 0.32 V off, where 0.25 was allowed and predicting no change gives 0.44. That supports a large change's direction, and not its size. The other quantities are unchecked. No measured shift was compared for Ra.", "limits": "There is no silicon channel, gate metal or fixed charge, and the layer was put at the interface by hand. The potentials have no explicit long-range electrostatics. PET-MAD's energies favour large dipoles more than r²SCAN's do, so it probably exaggerates differences between layers. The slab's free faces can set its gap. The melt's height is fixed by an assumed volume for each oxide, which the added thickness mostly repeats.", "note": "This is one small glass. Its step scatters from glass to glass by 0.6 to 1.2 V, depending on the layer, so only the mean of many is a prediction. A state's shares are as the DFT code divides it among the atoms, and another division would give other shares.", "zero_of_the_shifts": "The blank only adds HfO₂ to HfO₂, which should shift nothing, yet its vacuum step lies 0.26 ± 0.05 V from that of the stack with no layer, for an unknown cause. So the zero of these shifts is unsure by about that much, and those from the blank were mostly more negative than the measured ones.", "threshold_shift_of_all_cells_V": {"mean": -0.951, "standard_error": 0.089, "cells": 128, "mean_from_the_stack_with_no_layer": -0.686}, "r2SCAN": {"vacuum_step_hafnia_less_silica_eV": 0.16, "slab_gap_eV": 3.681, "highest_filled_state_shares": {"O": 0.95, "Si": 0.0, "Hf": 0.05, "Ra": 0.0, "Ta": 0.0}, "lowest_empty_state_shares": {"O": 0.65, "Si": 0.29, "Hf": 0.02, "Ra": 0.04, "Ta": 0.01}, "threshold_shift_V": -0.927, "largest_force_left_eV_per_angstrom": 0.093, "dopants": {"Ra": {"effective_coordination_number": 6.22, "oxygen_bond_angstrom": 2.782, "share_of_its_oxygens_on_Si": 0.1, "share_of_its_oxygens_on_Hf": 0.9}, "Ta": {"effective_coordination_number": 4.74, "oxygen_bond_angstrom": 1.934, "share_of_its_oxygens_on_Si": 0.1, "share_of_its_oxygens_on_Hf": 0.8}}, "Si_O_Si_bridges": 44, "oxygens_on_one_Si": 7, "O_O_bonds": 0}, "structure_from_the_learned_potentials": {"cell_angstrom": [10.5, 10.5, 30.0], "elements": "O Si Si O O Si Si O O Si O O O O O O Si Si O O O O O Si O O O O O Si O O Si Si Si O O O O O Si O Si O O Si O Si O O O O O O Si Si Si O Si O Si O O O O O Si Si Si O O O O O Hf O O O O O Hf O Hf O Hf O O O O Hf O O O O O Hf O Hf Hf O Hf O O Hf Hf O O O O Hf O O Hf O O Hf Hf O Hf Hf O Hf Hf O O O Hf O O O O Hf O Hf O O Hf Hf O O O O O O O O Ra O O Ta O Ra Ra O O O Ra O Ra Ra O Ta O", "tags": "1000100101101101111100110000111110100111001011001001100111001011001001112222122121212212112222211222212112121122122112121111112121122112221111111111111111111111111", "positions_angstrom": [[1.331, 3.263, 10.707], [0.858, 0.258, 6.548], [0.683, 7.931, 6.2], [0.767, 7.976, 7.83], [5.149, 10.47, 18.848], [5.648, 7.048, 6.455], [1.409, 3.101, 6.613], [6.648, 6.262, 11.283], [6.904, 7.275, 5.402], [3.912, 0.455, 10.834], [0.187, 9.592, 12.108], [8.52, 2.298, 8.076], [5.313, 0.613, 11.643], [10.114, 1.209, 10.711], [2.857, 6.079, 7.92], [2.796, 10.407, 11.938], [2.619, 6.368, 12.307], [6.936, 0.881, 11.738], [9.133, 7.347, 11.412], [1.81, 8.765, 10.178], [10.346, 3.455, 6.355], [1.143, 9.414, 5.666], [1.756, 6.315, 15.71], [9.616, 10.198, 11.003], [4.306, 6.373, 5.799], [8.108, 4.556, 6.854], [7.948, 8.412, 7.487], [8.141, 2.042, 5.602], [8.082, 10.179, 11.579], [7.969, 2.846, 9.514], [5.181, 8.367, 11.709], [2.312, 6.131, 10.736], [5.629, 6.968, 12.43], [8.178, 8.204, 5.866], [5.015, 8.465, 10.091], [1.36, 10.481, 8.071], [1.685, 6.778, 5.672], [3.354, 1.736, 10.041], [6.482, 8.905, 9.499], [2.175, 7.923, 12.666], [8.206, 0.493, 6.156], [6.148, 6.028, 7.603], [10.376, 2.737, 11.181], [6.993, 0.261, 7.251], [1.782, 5.404, 13.294], [1.71, 9.187, 11.74], [1.627, 2.932, 8.2], [8.802, 3.104, 6.679], [9.91, 9.445, 9.594], [5.395, 8.51, 7.184], [6.852, 3.969, 9.105], [9.164, 3.546, 10.406], [4.471, 7.011, 9.635], [9.749, 0.4, 6.67], [2.838, 5.842, 6.326], [2.478, 3.035, 9.589], [8.042, 6.662, 10.597], [6.353, 7.146, 13.807], [6.639, 9.308, 7.919], [1.596, 1.596, 5.98], [1.355, 5.015, 14.842], [2.412, 4.269, 6.04], [4.128, 9.768, 9.741], [7.206, 1.774, 10.418], [9.667, 7.594, 5.677], [8.064, 9.692, 5.161], [3.305, 5.876, 9.448], [0.899, 9.18, 8.921], [7.376, 5.182, 8.171], [8.3, 6.13, 9.13], [10.35, 2.82, 12.772], [3.555, 4.267, 9.571], [4.598, 6.646, 23.027], [4.268, 8.396, 24.838], [3.12, 10.146, 24.412], [7.077, 4.896, 24.792], [3.368, 5.444, 20.917], [9.521, 8.399, 24.836], [7.12, 10.15, 22.833], [9.085, 9.156, 15.647], [0.456, 1.396, 23.306], [1.247, 9.276, 16.709], [5.713, 4.896, 23.314], [3.618, 7.935, 17.425], [3.123, 3.146, 24.41], [1.825, 4.902, 24.788], [10.111, 7.091, 17.833], [7.126, 6.64, 22.831], [8.865, 2.647, 20.117], [4.969, 8.441, 18.928], [4.596, 3.146, 23.019], [4.594, 10.149, 23.028], [9.847, 6.65, 23.023], [1.823, 1.396, 24.778], [9.52, 4.902, 24.839], [2.345, 7.083, 20.882], [0.39, 5.067, 21.152], [8.376, 6.647, 24.415], [5.711, 1.399, 23.317], [9.518, 1.392, 24.834], [8.374, 3.148, 24.421], [3.295, 8.604, 20.135], [1.87, 3.15, 22.826], [0.396, 3.22, 20.374], [1.676, 7.404, 17.371], [7.126, 3.147, 22.834], [1.564, 6.505, 19.153], [9.846, 3.15, 23.03], [3.442, 1.65, 17.283], [8.325, 8.18, 17.377], [9.84, 10.147, 23.017], [7.079, 8.396, 24.784], [2.109, 3.118, 17.537], [1.87, 10.144, 22.825], [1.875, 6.646, 22.826], [7.034, 3.103, 20.722], [6.857, 6.562, 20.59], [4.265, 1.401, 24.838], [0.314, 2.357, 14.636], [3.122, 6.646, 24.413], [3.455, 4.66, 17.63], [4.22, 4.535, 19.476], [10.015, 6.583, 19.857], [7.863, 6.533, 16.385], [8.38, 5.305, 20.034], [8.299, 7.79, 19.574], [0.461, 4.901, 23.311], [10.298, 4.58, 14.958], [1.827, 8.398, 24.783], [0.574, 1.402, 21.164], [0.406, 7.996, 21.058], [8.374, 10.146, 24.414], [7.076, 1.401, 24.793], [5.403, 1.497, 17.694], [0.431, 3.867, 18.482], [4.267, 4.892, 24.833], [0.46, 8.4, 23.307], [5.708, 8.398, 23.314], [5.715, 3.106, 19.014], [5.887, 8.303, 20.922], [5.918, 4.779, 21.151], [6.065, 1.488, 21.205], [6.406, 8.571, 17.508], [5.489, 6.311, 19.051], [7.133, 1.515, 13.192], [0.995, 0.521, 14.607], [8.524, 10.386, 20.503], [7.315, 1.798, 17.101], [0.56, 1.792, 16.804], [10.296, 10.483, 16.39], [2.037, 3.591, 15.313], [3.24, 0.679, 20.713], [5.306, 6.038, 16.001], [2.592, 3.081, 19.594], [4.212, 6.136, 12.61], [9.407, 10.092, 17.974], [8.646, 4.185, 17.369], [6.886, 3.699, 15.144], [3.393, 10.083, 15.08], [9.084, 7.042, 14.021], [5.47, 1.096, 15.575], [7.135, 1.917, 15.123], [9.074, 1.498, 15.209]]}, "structure_after_r2SCAN": {"cell_angstrom": [10.5, 10.5, 30.0], "elements": "O Si Si O O Si Si O O Si O O O O O O Si Si O O O O O Si O O O O O Si O O Si Si Si O O O O O Si O Si O O Si O Si O O O O O O Si Si Si O Si O Si O O O O O Si Si Si O O O O O Hf O O O O O Hf O Hf O Hf O O O O Hf O O O O O Hf O Hf Hf O Hf O O Hf Hf O O O O Hf O O Hf O O Hf Hf O Hf Hf O Hf Hf O O O Hf O O O O Hf O Hf O O Hf Hf O O O O O O O O Ra O O Ta O Ra Ra O O O Ra O Ra Ra O Ta O", "tags": "1000100101101101111100110000111110100111001011001001100111001011001001112222122121212212112222211222212112121122122112121111112121122112221111111111111111111111111", "positions_angstrom": [[1.375, 3.287, 10.696], [0.858, 0.258, 6.548], [0.683, 7.931, 6.2], [0.767, 7.976, 7.83], [5.417, 10.888, 18.843], [5.648, 7.048, 6.455], [1.409, 3.101, 6.613], [6.728, 6.254, 11.235], [6.904, 7.275, 5.402], [3.961, 0.498, 10.805], [0.248, 9.584, 12.12], [8.52, 2.298, 8.076], [5.366, 0.645, 11.604], [10.169, 1.263, 10.821], [2.857, 6.079, 7.92], [2.815, 10.516, 11.889], [2.75, 6.458, 12.299], [6.989, 0.907, 11.761], [9.351, 7.092, 11.413], [1.837, 8.798, 10.162], [10.346, 3.455, 6.355], [1.143, 9.414, 5.666], [1.935, 6.662, 15.676], [9.673, 10.244, 11.049], [4.306, 6.373, 5.799], [8.108, 4.556, 6.854], [7.948, 8.412, 7.487], [8.141, 2.042, 5.602], [8.133, 10.194, 11.597], [7.991, 2.863, 9.523], [5.278, 8.373, 11.68], [2.391, 6.181, 10.737], [5.755, 6.983, 12.405], [8.178, 8.204, 5.866], [5.055, 8.489, 10.09], [1.36, 10.481, 8.071], [1.685, 6.778, 5.672], [3.424, 1.772, 9.976], [6.498, 8.974, 9.484], [2.369, 8.03, 12.624], [8.206, 0.493, 6.156], [6.148, 6.028, 7.603], [10.411, 2.82, 11.22], [6.993, 0.261, 7.251], [1.875, 5.564, 13.295], [1.789, 9.248, 11.725], [1.627, 2.932, 8.2], [8.802, 3.104, 6.679], [9.935, 9.501, 9.618], [5.395, 8.51, 7.184], [6.852, 3.969, 9.105], [9.197, 3.581, 10.374], [4.519, 7.046, 9.582], [9.749, 0.4, 6.67], [2.838, 5.842, 6.326], [2.51, 3.06, 9.58], [8.183, 6.515, 10.626], [6.531, 7.215, 13.735], [6.639, 9.308, 7.919], [1.596, 1.596, 5.98], [1.528, 5.317, 14.888], [2.412, 4.269, 6.04], [4.149, 9.782, 9.737], [7.271, 1.767, 10.412], [9.667, 7.594, 5.677], [8.064, 9.692, 5.161], [3.348, 5.907, 9.446], [0.899, 9.18, 8.921], [7.376, 5.182, 8.171], [8.336, 6.112, 9.093], [10.373, 3.066, 12.78], [3.585, 4.293, 9.533], [4.855, 7.128, 23.033], [4.525, 8.878, 24.844], [3.376, 10.628, 24.418], [7.334, 5.378, 24.798], [3.638, 5.955, 20.905], [9.778, 8.881, 24.841], [7.376, 10.632, 22.838], [9.295, 9.479, 15.632], [0.713, 1.878, 23.312], [1.434, 9.646, 16.71], [5.969, 5.378, 23.319], [3.812, 8.37, 17.398], [3.379, 3.628, 24.416], [2.082, 5.384, 24.794], [10.349, 7.517, 17.837], [7.382, 7.122, 22.836], [9.095, 3.068, 20.123], [5.19, 8.873, 18.92], [4.852, 3.628, 23.025], [4.851, 10.631, 23.033], [10.104, 7.132, 23.028], [2.08, 1.878, 24.784], [9.777, 5.384, 24.844], [2.559, 7.55, 20.867], [0.64, 5.531, 21.16], [8.632, 7.129, 24.421], [5.967, 1.88, 23.323], [9.775, 1.874, 24.84], [8.631, 3.629, 24.426], [3.526, 9.051, 20.126], [2.127, 3.632, 22.832], [0.602, 3.67, 20.399], [1.889, 7.775, 17.342], [7.383, 3.629, 22.84], [1.806, 6.938, 19.146], [10.103, 3.632, 23.036], [3.608, 2.016, 17.396], [8.525, 8.554, 17.386], [10.097, 10.628, 23.023], [7.336, 8.878, 24.79], [2.317, 3.514, 17.566], [2.127, 10.626, 22.831], [2.131, 7.128, 22.831], [7.282, 3.582, 20.719], [7.077, 7.005, 20.582], [4.522, 1.883, 24.844], [0.466, 2.683, 14.666], [3.379, 7.127, 24.419], [3.653, 5.065, 17.628], [4.429, 4.968, 19.482], [10.235, 7.012, 19.84], [8.115, 6.894, 16.435], [8.608, 5.714, 20.086], [8.519, 8.196, 19.562], [0.718, 5.382, 23.317], [10.473, 4.89, 15.014], [2.084, 8.88, 24.788], [0.814, 1.867, 21.178], [0.604, 8.437, 21.045], [8.63, 10.628, 24.42], [7.333, 1.883, 24.799], [5.604, 1.924, 17.718], [0.641, 4.266, 18.495], [4.524, 5.374, 24.839], [0.717, 8.882, 23.313], [5.965, 8.88, 23.32], [5.971, 3.579, 18.975], [6.138, 8.747, 20.905], [6.134, 5.235, 21.167], [6.297, 1.987, 21.208], [6.603, 8.944, 17.471], [5.709, 6.747, 19.049], [7.184, 1.574, 13.189], [1.195, 0.891, 14.584], [8.842, 10.791, 20.546], [7.508, 2.132, 17.063], [0.692, 2.182, 16.787], [10.459, 10.825, 16.385], [2.232, 3.92, 15.366], [3.469, 1.159, 20.717], [5.556, 6.458, 16.119], [2.821, 3.557, 19.626], [4.336, 6.164, 12.57], [9.606, 10.468, 17.976], [8.829, 4.476, 17.388], [7.133, 3.978, 15.023], [3.552, 10.458, 15.204], [9.246, 7.285, 14.084], [5.586, 1.504, 15.622], [7.297, 2.202, 15.104], [9.24, 1.776, 15.181]]}, "run_times": ["melt and quench of 2 cells with the learned potential PET-MAD, 64 runs (163 atoms): 2,093 to 5,482 s each on 4 vCPUs (AMD EPYC, Intel Xeon).", "r²SCAN relaxation, 128 runs (163 atoms): 359 to 2,235 s each on 16 vCPUs (AMD EPYC, Intel Xeon).", "HSE06 single point, 4 runs (163 atoms): 521 to 1,198 s each on 16 vCPUs (AMD EPYC, Intel Xeon)."]}